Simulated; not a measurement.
{"formula": "HoMnO3", "space_group": "P6_3cm", "property": "relaxed structure and ground state", "method": {"name": "SCAN", "program": "VASP 6.6.1", "in_general": "The crystal is relaxed with density functional theory in VASP, a plane-wave PAW code, using SCAN, a meta-GGA functional, with spin. DFT starts from a learned potential's guess (PET-MAD or PET-OMat) where that lies near the starting structure, and from the starting structure too where the guess goes far. A few collinear magnetic orders are tried wherever a moment survives, and the relaxation keeps the starting symmetry unless such an order lowers it. All this is at 0 K, for perfectly ordered crystals, without zero-point energy, spin–orbit coupling, a Hubbard U or long-range dispersion forces. VASP gives the energies, forces and stresses, and our own optimiser moves the atoms and the cell, with the stress corrected for the finite cutoff.", "caveats": ["Holding 4f in the core can leave false steps in formation energy against La and Lu, which keep it in the valence. We haven't measured them in SCAN. A frozen 4f shell overstates the lanthanides' contraction. In our r²SCAN tests against measured cells, insulators' volumes were typically 2% too large with Pr or Nd and 1 to 2% too small with Dy to Tm, against 0.5% too large with Y, La or Lu.", "Our PAW files hold the 4f electrons of Ho in the core, as those of a trivalent ion, so its 4f moments and levels are left out unless a method treats that shell by name."]}, "notes": ["Ho is calculated as trivalent, with its 4f electrons held in the core, so their moment and levels are left out.", "Holding 4f in the core can leave false steps in formation energy against La and Lu, which keep it in the valence. We haven't measured them in SCAN. A frozen 4f shell overstates the lanthanides' contraction. In our r²SCAN tests against measured cells, insulators' volumes were typically 2% too large with Pr or Nd and 1 to 2% too small with Dy to Tm, against 0.5% too large with Y, La or Lu."], "structure": {"cell": {"a": 6.057, "c": 11.397}, "sites": [["Ho", "2a", 0, 0, 0], ["Ho", "4b", "1/3", "2/3", 0.0473], ["Mn", "6c", 0.3339, 0, 0.2771], ["O", "2a", 0, 0, 0.3005], ["O", "4b", "1/3", "2/3", 0.2573], ["O", "6c", 0.3054, 0, 0.1138], ["O", "6c", 0.3608, 0, 0.4398]], "relaxed_in": "SCAN", "starting_structure": "a measured one from the Crystallography Open Database", "before_relaxation": {"space_group": "P6_3cm", "cell": {"a": 6.141, "c": 11.412}, "sites": [["Ho", "2a", 0, 0, 0], ["Ho", "4b", "1/3", "2/3", 0.0425], ["Mn", "6c", 0.3224, 0, 0.2731], ["O", "2a", 0, 0, 0.2968], ["O", "4b", "1/3", "2/3", 0.2561], ["O", "6c", 0.3054, 0, 0.1131], ["O", "6c", 0.3567, 0, 0.4405]]}}, "values": {"volume_Å3_per_atom": 12.07, "density_g_per_cm3": 7.37, "formation_energy_eV_per_atom": -3.078, "band_gap_eV": 1.26, "least_direct_gap_eV": 1.26, "magnetic_order_without_4f_moments": "ferrimagnetic", "net_spin_moment_without_4f_moments_μB_per_formula_unit": 1.33, "largest_atomic_spin_moment_without_4f_moments_μB": 3.13}, "measured": ["Measured at an unlisted temperature: a = 6.141 Å and c = 11.412 Å (Muñoz et al., Chemistry of Materials 13, 1497, 2001; COD 4002323). The relaxed volume is 2.8% smaller. In the measured cell, the relaxed fractional coordinates put every atom within 0.08 Å of its measured place."], "notes_on_the_results": {"notes": ["Relaxed HoMnO₃: space group P6_3cm, 30 atoms in the primitive cell, 12.07 Å³ per atom, 7.37 g/cm³", "Neighbours: Ho1 and Ho2 have 7 O at 2.24 to 2.39 Å. Mn has 5 O at 1.86 to 2.04 Å [MnO₅ trigonal bipyramid]. O1 and O2 have 3 Mn at 2.03 to 2.04 Å and 1 Ho at 2.27 to 2.39 Å. O3 and O4 have 1 Mn at 1.86 to 1.87 Å and 3 Ho at 2.24 to 2.30 Å. The shortest Ho–Mn distance is 3.25 Å, Mn–Mn 3.49 Å and Ho–Ho 3.50 Å.", "Formation energy: −3.078 eV per atom, from hcp Ho (space group P6_3/mmc, with weak ferromagnetic 5d moments in SCAN), antiferromagnetic δ-Mn (space group Im-3m, not its usual form) and O₂ molecules.", "Magnetism: undecided, since the lowest states are too close to rank with confidence. One has opposed spins and no net moment, and the results here are for another, which is ferrimagnetic, with a net moment of 1.33 μB per formula unit (μ₀M = 0.257 T). Spins are opposed in 2/3 of the Mn–Mn pairs at 3.50 Å. The moments within atomic spheres, whose radii are about 0.4 of each atom's shortest bond and so grow with it, are Mn 3.13 and −3.06; O1 0.03; O2 0.03; O4 0.03 and −0.03 μB. Ho's 4f moment is left out, since its 4f electrons are held in the core.", "This is the lowest state found from 11 collinear starts. On the structure relaxed from parallel spins, rougher runs with fewer k-points give the states these energies in meV per Mn, by the share of Mn–Mn pairs that are opposed: this order (2/3 at 3.52 Å and 4/9 at 6.03 Å), −67; 2/3 at 3.52 Å and 5/9 at 6.03 Å, −67; 2/3 at 3.52 Å and 2/3 at 6.03 Å, −64; 4/9 at 3.52 Å and 7/9 at 6.03 Å, −43; parallel, 0. With each relaxed and with the full k-points, this state lies 70 meV per Mn below parallel spins. The list leaves out further states, from −34 up. In the list, the state at 0 is a metal.", "Band gap (SCAN): 1.26 eV, direct, at Γ. Both edges belong to the majority spin."], "on_the_method": {"caveats": ["Its ground state is ferrimagnetic by opposed spins, unequal in size or number, on sites that are all alike in the starting structure."]}}, "run_times": {"this_calculation": ["The learned potential PET-OMat, first guess at the structure, which DFT may not use (30 atoms): 8 s on 4 vCPUs (AMD EPYC).", "VASP, SCAN single point (30 atoms, 18 k-points, spin-polarised, light settings): 18 min on 4 vCPUs (AMD EPYC).", "VASP, SCAN single point, 17 runs (spin-polarised): from 11 min (30 atoms, 75 k-points, light settings) to 1.7 h (60 atoms, 54 k-points) on 16 vCPUs, summing to 8.8 h.", "VASP, SCAN single point (30 atoms, 108 k-points, spin-polarised): 21 min on 32 vCPUs (AMD EPYC).", "The learned potential PET-OMat, finite-difference Hessian to precondition DFT's relaxation, 4 runs: from 10 s to 15 s (both of those: 30 atoms) on 4 vCPUs (AMD EPYC), summing to 50 s.", "VASP, SCAN relaxation, 2 runs (30 atoms, spin-polarised, 4 steps): 25 min (18 k-points) and 44 min (75 k-points) on 16 vCPUs.", "VASP, SCAN relaxation, 2 runs (spin-polarised, 4 steps): 28 min (30 atoms, 18 k-points) and 69 min (60 atoms, 12 k-points) on 32 vCPUs (AMD EPYC).", "VASP, SCAN single point with band energies (30 atoms, 108 k-points, bands at 56 k-points, spin-polarised): 33 min on 32 vCPUs (Intel Xeon).", "Together these used 242 vCPU-hours."]}}